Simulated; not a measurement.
{"formula": "SrPd6Al12", "space_group": "R-3m", "property": "electric field gradients and quadrupole couplings", "method": {"name": "r²SCAN", "program": "our DFT code", "known_error": "In our tests on 74 crystals, 83 quadrupole couplings of various elements lay typically 10% from the measured ones, and within 25% four times in five, though small ones can be far off."}, "notes": ["The gradients are for atoms at rest. Vzz is the tensor's principal value of largest size. A coupling is the size of eQVzz/h, for the isotope's tabulated quadrupole moment Q (Stone, IAEA, INDC(NDS)-0833, 2021). A site's number counts its element's sites in the structure's order.", "The gradient at Pd is what is left of large parts that cancel. In our repeats of gradients over 0.3 × 10²¹ V/m² that passed our other checks, our DFT code's and VASP's sizes differed by over a quarter at 3 of 36 sites of Pd and 12 of 55 of Pt."], "caution": "Some of these results are doubtful; see the notes after them.", "values": {"sites": {"Sr": {"Vzz_1e21_V_per_m2": -1.19, "asymmetry": 0.0, "isotope": "87Sr", "quadrupole_coupling_size_MHz": 8.75, "highest_NQR_line_MHz": 1.46}, "Pd": {"Vzz_1e21_V_per_m2": -2.04, "asymmetry": 0.85, "isotope": "105Pd", "quadrupole_coupling_size_MHz": 32.5, "highest_NQR_line_MHz": 8.8}, "Al1": {"Vzz_1e21_V_per_m2": -1.75, "asymmetry": 0.77, "Vzz_axis": "at right angles to c (towards a neighbouring Al)", "isotope": "27Al", "quadrupole_coupling_size_MHz": 6.19, "highest_NQR_line_MHz": 1.7}, "Al2": {"Vzz_1e21_V_per_m2": 1.74, "asymmetry": 0.42, "Vzz_axis": "at right angles to c", "isotope": "27Al", "quadrupole_coupling_size_MHz": 6.18, "highest_NQR_line_MHz": 1.8}}}, "structure": {"cell": {"a": 11.363, "c": 8.753}, "sites": [["Sr", "3a", 0, 0, 0], ["Pd", "18h", 0.1419, 0.8581, 0.5811], ["Al", "18g", 0.3835, 0, 0.5], ["Al", "18h", 0.0866, 0.9134, 0.3222]], "relaxed_in": "r²SCAN", "starting_structure": "a calculated one from the Alexandria database"}, "ground_state": {"method": "r²SCAN", "program": "our DFT code", "energy_above_hull_meV_per_atom": 72, "magnetic_order": "none"}, "notes_on_the_results": {"notes": ["By Löwdin's projections, Al1's p orbital along the axis of Vzz holds 0.78 electrons, and the two across it 0.70 each on average; Al2's p orbital along the axis of Vzz holds 0.64 electrons, and the two across it 0.76 each on average. These counts move charge from anions to cations, so they compare only between sites with like neighbours, and to about 0.03 electron. In our tests an imbalance of under 0.2 electron followed the gradient poorly.", "At Sr and Pd, a coarser mesh of k-points may change the gradient by up to a quarter, or by 0.04 × 10²¹ V/m² where it is small.", "Where the asymmetry is near 1, Vzz's sign and axis say little."]}, "run_times": {"this_property": ["Our DFT code, r²SCAN single point with electric field gradients, 2 runs (19 atoms): 15 s (7×7×7 k-mesh) and 23 s (9×9×9 k-mesh) on 16 vCPUs (Intel Xeon).", "Our DFT code, r²SCAN single point (19 atoms, 7×7×7 k-mesh): 16 s on 16 vCPUs (Intel Xeon).", "Together these used 14 vCPU-minutes."]}}